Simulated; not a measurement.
{"formula": "RbAgHfTe3", "space_group": "P2_1/m", "property": "band gap", "method": {"name": "HSE06, without phonons or spin–orbit coupling, but for the values that name the coupling", "program": "dft", "known_error": "In our tests on nine compounds of Cu with an early transition metal, HSE06 was usually too wide, by 0.3 eV on average, and in two such oxides of Ag it was within 0.25."}, "notes": ["The change that spin–orbit coupling makes to the gap is from HSE06 made self-consistent with it.", "Coordinates of k are in the reciprocal axes of the conventional cell."], "structure": {"cell": {"a": 8.935, "b": 4.213, "c": 10.881, "beta": 111.42}, "sites": [["Rb", "2e", 0.2425, 0.25, 0.2095], ["Ag", "2e", 0.4283, 0.25, 0.9002], ["Hf", "2e", 0.8052, 0.25, 0.3348], ["Te", "2e", 0.4047, 0.25, 0.6381], ["Te", "2e", 0.7666, 0.25, 0.0657], ["Te", "2e", 0.9522, 0.25, 0.6263]], "relaxed_in": "r²SCAN+rVV10", "starting_structure": "a measured one from the Crystallography Open Database"}, "values": {"band_gap_eV": 0.74, "gap_type": "indirect", "valence_top_at": "Γ", "conduction_bottom_at": "zone-boundary point k = (0, 0, 0.5)", "least_direct_gap_eV": 0.77, "least_direct_gap_at": "Γ", "band_gap_with_spin_orbit_eV": 0.58, "least_direct_gap_with_spin_orbit_eV": 0.61}, "ground_state": {"method": "r²SCAN+rVV10", "program": "dft", "energy_above_hull_meV_per_atom": 0, "band_gap_eV": 0.41, "band_gap_with_spin_orbit_eV": 0.28, "magnetic_order": "none"}, "notes_on_the_results": {"notes": ["The coupling changes the ground state's gap, and its direct gaps on average, by so little that the bands are taken not to be inverted by it."]}, "run_times": {"this_property": ["HSE06 single point with band energies (12 atoms, 48 k-points, bands at 2 k-points): 22 s on 32 vCPUs (AMD EPYC).", "HSE06 single point with band energies, 2 runs (12 atoms): 23 s (12 k-points, bands at 3 k-points) and 34 s (30 k-points, bands at 2 k-points) on 16 vCPUs (AMD EPYC).", "HSE06 single point (12 atoms, 48 k-points): 56 s on 32 vCPUs (AMD EPYC).", "HSE06 single point, 2 runs (12 atoms): 38 s (12 k-points) and 78 s (30 k-points) on 16 vCPUs (AMD EPYC).", "HSE06+SOC single point (12 atoms, 30 k-points): 93 s on 32 vCPUs (AMD EPYC).", "HSE06+SOC single point with band energies (12 atoms, 30 k-points, bands at 7 k-points): 11 min on 16 vCPUs (Intel Xeon).", "Together these used 5.2 vCPU-hours."]}}